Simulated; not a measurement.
{"formula": "Li2SeO4·H2O", "space_group": "P2_1", "property": "electric field gradients and quadrupole couplings", "method": {"name": "r²SCAN", "program": "dft", "known_error": "In our tests on 74 crystals, 83 quadrupole couplings of various elements lay typically 10% from the measured ones, and within 25% four times in five, though small ones can be far off."}, "notes": ["The gradients are for atoms at rest. Vzz is the tensor's principal value of largest size. A coupling is the size of eQVzz/h, for the isotope's tabulated quadrupole moment Q (Stone, IAEA, INDC(NDS)-0833, 2021). A site's number counts its element's sites in the structure's order.", "Our tests had no ²H. Where water or a CH₃, NH₃ or NH₄ group turns, a measured coupling is an average, and can be far smaller.", "The remaining notes are on the crystal's structure and ground state.", "The gap in r²SCAN is typically 20 to 30% too narrow, by our tests."], "values": {"sites": {"Li1": {"Vzz_1e21_V_per_m2": -0.05, "asymmetry": 0.44, "Vzz_axis": "at 89° to its shortest bond (to O)", "isotope": "7Li", "quadrupole_coupling_size_MHz": 0.048, "highest_NQR_line_MHz": 0.025}, "Li2": {"Vzz_1e21_V_per_m2": -0.053, "asymmetry": 0.6, "Vzz_axis": "at 13° to its shortest bond (to O)", "isotope": "7Li", "quadrupole_coupling_size_MHz": 0.052, "highest_NQR_line_MHz": 0.027}, "H1": {"Vzz_1e21_V_per_m2": 3.88, "asymmetry": 0.11, "isotope": "2H", "quadrupole_coupling_size_MHz": 0.268, "highest_NQR_line_MHz": 0.209}, "H2": {"Vzz_1e21_V_per_m2": 3.6, "asymmetry": 0.13, "isotope": "2H", "quadrupole_coupling_size_MHz": 0.249, "highest_NQR_line_MHz": 0.195}, "Se": {"Vzz_1e21_V_per_m2": -1.77, "asymmetry": 0.19}, "O1": {"Vzz_1e21_V_per_m2": 17.1, "asymmetry": 0.1, "isotope": "17O", "quadrupole_coupling_size_MHz": 10.6, "highest_NQR_line_MHz": 3.16}, "O2": {"Vzz_1e21_V_per_m2": 17.1, "asymmetry": 0.04, "isotope": "17O", "quadrupole_coupling_size_MHz": 10.6, "highest_NQR_line_MHz": 3.17}, "O3": {"Vzz_1e21_V_per_m2": 17.1, "asymmetry": 0.06, "isotope": "17O", "quadrupole_coupling_size_MHz": 10.6, "highest_NQR_line_MHz": 3.17}, "O4": {"Vzz_1e21_V_per_m2": -14.2, "asymmetry": 0.76, "isotope": "17O", "quadrupole_coupling_size_MHz": 8.81, "highest_NQR_line_MHz": 2.42}, "O5": {"Vzz_1e21_V_per_m2": 17.4, "asymmetry": 0.05, "isotope": "17O", "quadrupole_coupling_size_MHz": 10.8, "highest_NQR_line_MHz": 3.23}}}, "structure": {"cell": {"a": 5.568, "b": 4.955, "c": 8.501, "beta": 107.4}, "sites": [["Li", "2a", 0.058, 0, 0.3989], ["Li", "2a", 0.1823, 0.4905, 0.0023], ["H", "2a", 0.4462, 0.0901, 0.3113], ["H", "2a", 0.4775, 0.1834, 0.4863], ["Se", "2a", 0.2175, 0.9916, 0.7931], ["O", "2a", 0.0564, 0.8702, 0.6121], ["O", "2a", 0.1089, 0.8613, 0.9366], ["O", "2a", 0.1736, 0.3209, 0.7909], ["O", "2a", 0.4163, 1.0303, 0.4127], ["O", "2a", 0.4862, 0.4131, 0.1726]], "relaxed_in": "r²SCAN", "starting_structure": "a calculated one from the Materials Project"}, "ground_state": {"method": "r²SCAN", "program": "dft", "energy_above_hull_meV_per_atom": 6, "magnetic_order": "none"}, "run_times": {"this_property": ["r²SCAN single point with electric field gradients (20 atoms, 200 k-points): 10 s on 16 vCPUs (AMD EPYC)."]}}